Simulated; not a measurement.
{"formula": "LiFe5O8", "space_group": "P4_332", "property": "lattice thermal conductivity", "of": {"temperature_K": 600}, "method": {"name": "the phonons' Boltzmann equation with three-phonon, four-phonon and isotope scattering but none by spins, and wave-like tunnelling between branches, on forces from r²SCAN+U", "program": "The DFT code, phono3py 4.13 and FourPhonon 1.3, with our own scripts for the force constants", "known_error": "In our test of r²SCAN near 300 K on 7 crystals with such strongly damped phonons, it was typically a factor of 1.4 from the measured value, and mostly too low. None of those was a metal or a magnet, or held hydrogen."}, "notes": ["The conductivity is a mean over directions, for the perfect lattice as it is at 0 K, whether or not that survives to this temperature.", "The force constants were fitted to the forces in 26 randomly displaced supercells, with Born charges found by perturbation theory with PBEsol+U, on the crystal as relaxed in that, with a U of 3.5 eV on Fe.", "The forces are those of the ferrimagnetic state that was calculated, at 0 K. Heat that the spins carry is left out, and so is their scattering of phonons. That scattering would lower the lattice's part, above all where the spins are disordered. In our test at 300 K, MnF₂, MnO and MnTe, and NiO and Fe₂O₃ with a U, came out at 0.7 to 1.4 times their measured conductivities, but Cr₂O₃ at 3.4 times.", "The strongest bonds set the cubic forces' share, which says little of a loosely held atom.", "The carriers' medians are weighted by the heat that each mode carries, and that of the free path needn't be the product of the other two. These medians follow whichever modes still carry the heat, so more scattering can raise them.", "Branches are counted from the lowest at each wavevector.", "The phonons' mesh has 125 wavevectors, and a listed mode's share of the heat is that of all its equivalent wavevectors together. The modes nearest Γ also stand for the longer waves that the mesh misses, so their shares, and those of the lowest frequencies, depend on the mesh.", "Tunnelling between branches is in the conductivity, and is left out of the shares of the heat and of the medians.", "An element's sites are numbered in the order in which the structure lists them.", "The heat capacity and the diffusivity too are the vibrations' alone.", "Wavevectors q are in the reciprocal axes of the conventional cell.", "The remaining notes are on the crystal's structure and ground state.", "In our tests on oxides, the gap in r²SCAN with a U missed measured ones by 0.5 eV on average, and was about as often too wide as too narrow.", "r²SCAN+U can choose the wrong magnetic order, or give one to a crystal that really has none."], "caution": "Some of these results are doubtful; see the notes after them.", "values": {"conductivity_W_per_m_K": 6.3, "isotopically_pure_conductivity_W_per_m_K": 6.3, "conductivity_in_100_nm_grains_W_per_m_K": 3.7, "frequency_below_which_heat_is_carried_in_100_nm_grains_cm-1": {"50%": 76, "90%": 134}, "percent_of_heat_by_the_lowest_three_branches_in_100_nm_grains": 77, "lattice_thermal_diffusivity_mm2_per_s": 1.7, "isochoric_heat_capacity_MJ_per_m3_K": 3.7, "heat_carriers": {"median_free_path_nm": 55, "median_speed_km_per_s": 4.2, "median_lifetime_ps": 13, "percent_of_heat_capacity_that_carries_half_the_heat": 0.22}, "frequency_below_which_heat_is_carried_cm-1": {"50%": 52, "90%": 105}, "percent_of_heat_by_frequency_cm-1": {"0 to 40": 34, "40 to 60": 20, "60 to 80": 18, "80 to 100": 13, "100 to 120": 7, "120 to 140": 3, "over 140": 5}, "percent_of_heat_by_branch": {"1": 28, "2": 42, "3": 18, "4": 3, "5": 1, "6": 1, "7 to 168": 7}, "modes_that_carry_the_most_heat": [{"branch": 1, "at": "q = (1/5, 0, 0)", "equivalent_wavevectors": 6, "frequency_cm-1": 35, "speed_km_per_s": 4.3, "lifetime_ps": 71, "percent_of_heat": 15.5}, {"branch": 2, "at": "q = (1/5, 0, 0)", "equivalent_wavevectors": 6, "frequency_cm-1": 35, "speed_km_per_s": 4.3, "lifetime_ps": 71, "percent_of_heat": 15.4}, {"branch": 2, "at": "q = (1/5, 1/5, 0)", "equivalent_wavevectors": 12, "frequency_cm-1": 49, "speed_km_per_s": 4.3, "lifetime_ps": 35, "percent_of_heat": 12.9}, {"branch": 3, "at": "q = (1/5, 1/5, 0)", "equivalent_wavevectors": 12, "frequency_cm-1": 85, "speed_km_per_s": 7.1, "lifetime_ps": 7.7, "percent_of_heat": 7.9}, {"branch": 2, "at": "q = (2/5, 1/5, 0)", "equivalent_wavevectors": 24, "frequency_cm-1": 76, "speed_km_per_s": 3.9, "lifetime_ps": 13, "percent_of_heat": 6.1}, {"branch": 3, "at": "q = (1/5, 0, 0)", "equivalent_wavevectors": 6, "frequency_cm-1": 57, "speed_km_per_s": 7.0, "lifetime_ps": 8.0, "percent_of_heat": 4.7}, {"branch": 1, "at": "q = (1/5, 1/5, 0)", "equivalent_wavevectors": 12, "frequency_cm-1": 38, "speed_km_per_s": 3.4, "lifetime_ps": 13, "percent_of_heat": 3.1}, {"branch": 2, "at": "q = (2/5, 1/5, 1/5)", "equivalent_wavevectors": 24, "frequency_cm-1": 76, "speed_km_per_s": 3.5, "lifetime_ps": 7.6, "percent_of_heat": 2.8}], "heat_capacity_weighted_anharmonic_linewidth_percent_of_frequency": 5.3, "that_linewidth_without_four_phonon_scattering_percent": 3.4, "cubic_forces_at_classical_thermal_displacements_percent_of_harmonic": 24, "four_phonon_percent_of_heat_carrying_phonons_scattering": 7, "tunnelling_percent_of_conductivity": 15}, "structure": {"cell": {"a": 8.344}, "sites": [["Li", "4a", 0.125, 0.125, 0.125], ["Fe", "8c", 0.4979, 0.4979, 0.4979], ["Fe", "12d", 0.125, 0.6325, 0.6175], ["O", "8c", 0.3655, 0.3655, 0.3655], ["O", "24e", 0.1166, 0.1176, 0.8723]], "relaxed_in": "r²SCAN+U (U = 2.5 eV on Fe)", "starting_structure": "a measured one from the Crystallography Open Database"}, "ground_state": {"method": "r²SCAN+U", "program": "dft", "energy_above_hull_meV_per_atom": 0, "magnetic_order": "ferrimagnetic"}, "notes_on_the_results": {"notes": ["The conductivity would be 6% higher without four-phonon scattering, and unchanged in the relaxation-time approximation.", "Our own correction for the longest sound waves, which phono3py's mesh samples poorly, gives 21% of the conductivity.", "The grains' walls are taken to scatter every phonon. The conductivity in grains includes 0.95 W/(m K) of tunnelling, which was calculated again with the walls' scattering added to the modes' widths.", "Tunnelling isn't calculated again for the mean values without four-phonon scattering and with one isotope of each element, but is held at 0.95 W/(m K).", "By the fitted force constants, the lowest optical mode at Γ is 125 cm⁻¹, with 82% of its kinetic energy on Fe (43% on Fe2 and 38% on Fe1) and 18% on O (10% on O2); and the lowest mode of the waves that double the cell, at X, is 83 cm⁻¹, moving the atoms mostly across the wavevector, with 71% of its kinetic energy on Fe (45% on Fe2 and 26% on Fe1) and 27% on O (20% on O2). A mode can be low because its atoms are heavy, so these shares needn't show which atom is held most loosely.", "At 600 K its phonons are strongly damped. Heat then also shifts their frequencies, which is left out, and can change the value by a third or more.", "A separate calculation of its harmonic spectrum, by frozen waves, found no imaginary mode at its own wavevectors."]}, "run_times": {"this_property": ["Drawing of randomly displaced supercells: 4 s on 4 vCPUs (Intel Xeon).", "r²SCAN+U single point, 30 runs (spin-polarised): from 40 s (224 atoms, 1 k-point) to 4.4 min (280 atoms, 4 k-points) on 16 vCPUs (Intel Xeon), summing to 55 min.", "PBEsol+U single point (56 atoms, 3×3×3 k-mesh, spin-polarised): 54 s on 4 vCPUs (Intel Xeon).", "PBEsol+U single point (56 atoms, 5×5×5 k-mesh, spin-polarised): 53 s on 16 vCPUs (Intel Xeon).", "PBEsol+U relaxation (56 atoms, 3×3×3 k-mesh, spin-polarised, 5 steps): 37 s on 16 vCPUs (Intel Xeon).", "PBEsol+U single point with band energies, 2 runs (56 atoms, 5×5×5 k-mesh, spin-polarised): 66 s (bands at 3 k-points) and 1.8 min (bands at 26 k-points) on 16 vCPUs (Intel Xeon).", "PBEsol+U DFPT permittivity and Born charges with their ground state (56 atoms, 32 k-points, further k-points of its own for the field's response, spin-polarised): 2.3 min on 16 vCPUs (Intel Xeon).", "phono3py and FourPhonon, phonon Boltzmann transport with three-phonon scattering and randomly sampled four-phonon processes, after a fit of force constants to given forces (56 atoms, 125 three-phonon q-points): 5.7 min on 16 vCPUs (AMD EPYC).", "Together these used 18 vCPU-hours."]}}